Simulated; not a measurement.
{"formula": "Ru7IrO16", "space_group": "Immm", "property": "vacancy", "of": {"defect": "Ru vacancy", "site": ["Ru", "2a", 0, 0, 0], "charge": 0}, "method": {"name": "r²SCAN supercell, relaxed in a fixed cell", "program": "dft", "known_error": "In 25 pure metals the vacancy's energy was 0.3 eV from the measured one on average and up to 1.1 eV off; no alloy or metallic compound was checked, and of magnetic compounds only two oxides, whose O vacancies were 0.3 and 0.9 eV too high."}, "notes": ["It is in a ferrimagnetic supercell of 96 atoms that repeats every 9.0 Å.", "In the compound the chemical potential of Ru is at most its element's, and wherever it is lower, the vacancy costs less by as much.", "An element's sites are numbered in the order in which the structure lists them.", "The values leave out spin–orbit coupling.", "The remaining notes are on the crystal's structure and ground state.", "Without a U, r²SCAN can turn an insulating oxide or halide with moments into a metal.", "The magnetic orders were compared without spin–orbit coupling, which is strong on Ru, and can change which is lowest.", "r²SCAN can give a metal moments that are too large, or that the real one lacks, and can choose the wrong order."], "structure": {"cell": {"a": 6.351, "b": 6.353, "c": 12.48}, "sites": [["Ru", "2a", 0, 0, 0], ["Ru", "4i", 0, 0, 0.2495], ["Ru", "4j", 0.5, 0, 0.1246], ["Ru", "4j", 0.5, 0, 0.3746], ["Ir", "2c", 0.5, 0.5, 0], ["O", "4e", 0.3042, 0, 0], ["O", "4f", 0.1944, 0.5, 0], ["O", "8l", 0, 0.1956, 0.1251], ["O", "8l", 0, 0.1943, 0.3746], ["O", "8m", 0.3055, 0, 0.2497]], "relaxed_in": "r²SCAN", "starting_structure": "an ordered model of a disordered alloy, made by putting other elements into a structure from the Materials Project or the Crystallography Open Database and relaxing it with the learned potential PET-OMat"}, "values": {"formation_energy_with_its_atom_put_in_its_element_eV": 3.66, "the_same_with_no_atom_moved_eV": 6.0, "element_as": "hcp Ru (space group P6_3/mmc)", "change_of_net_moment_muB": 1.7}, "ground_state": {"method": "r²SCAN", "program": "dft", "energy_above_hull_meV_per_atom": 0, "magnetic_order": "ferrimagnetic"}, "notes_on_the_results": {"notes": ["Of the sites that DFT relaxed, the cheapest is Ru1.", "Relaxing moves the nearest atoms: 6 O by 0.20 Å outwards on average.", "A learned potential (PET-OMat) gave DFT its first guesses, and found no other low minimum by pushing the atoms around this vacancy. Also relaxed: Ru3, 0.17 eV higher (its largest move is O's 0.22 Å); Ru4, 0.39 eV higher (its largest move is O's 0.23 Å); Ru2, 0.44 eV higher (its largest move is O's 0.22 Å). That comparison is only on the relaxation's coarser k-points."]}, "run_times": {"this_property": ["The learned potential PET-OMat, relaxations of a supercell with a vacancy (95 atoms, 4 defect positions): 2.6 min on 16 vCPUs (AMD EPYC).", "r²SCAN relaxation in a fixed cell, 5 runs (3×3×3 k-mesh, spin-polarised): from 85 s (96 atoms, 5 steps) to 4.7 min (95 atoms, 7 steps) on 16 vCPUs (AMD EPYC), summing to 15 min.", "r²SCAN single point, 2 runs (24 atoms, spin-polarised): 22 s (108 k-points) and 73 s (600 k-points) on 4 vCPUs (AMD EPYC).", "r²SCAN single point, 5 runs (95 atoms, spin-polarised): from 71 s (3×3×3 k-mesh) to 5.6 min (150 k-points) on 16 vCPUs (AMD EPYC), summing to 15 min.", "Together these used 8.8 vCPU-hours.", "Its runs, timed or not, include those on the perfect crystal, but not any shared ones behind its element's energy."]}}